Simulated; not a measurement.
{"formula": "C6H14N4O6Zn", "space_group": "P-1", "property": "refractive index and optical absorption", "method": {"name": "r²SCAN+rVV10 by independent particles, moved to HSE06's gap, without excitons, local fields, phonons or spin–orbit coupling", "program": "dft", "known_error": "In our tests on three crystals of molecules or rare-gas atoms the refractive index was 6 to 9% too high, partly because their relaxed cells are denser than the measured ones."}, "notes": ["Local fields, which are strong in a molecule or a molecular ion, would lower the index most along its bonds, and can halve the birefringence, though they hardly changed a carbonate's.", "The onsets rest on HSE06's gap, which is too narrow in such crystals, and leave out excitons, which lower a real edge and so take back much of that error, or reverse it. In our two tests, that gap lay 0.3 and 0.4 eV above the measured edge of absorption.", "The remaining notes are on the crystal's structure and ground state.", "In a crystal of molecules, the gap in r²SCAN+rVV10 was typically 35 to 45% narrower than by G₀W₀ in our tests."], "values": {"refractive_index_at_long_wavelengths": 1.59, "electronic_permittivity": 2.53, "refractive_index_at_589_nm": 1.61, "refractive_index_at_589_nm_by_polarisation": {"at 46° from c": 1.54, "at 34° from a": 1.58, "at 43° from b": 1.69}, "birefringence_at_long_wavelengths": 0.143, "birefringence_at_589_nm": 0.149, "abbe_number": 55, "onset_of_direct_absorption_at_1_per_μm_eV": 6.67, "onset_above_band_gap_eV": 0.09, "onset_of_direct_absorption_at_10_per_μm_eV": 7.25, "direct_absorption_at_589_nm_per_μm": 0, "efficiency_of_an_ideal_solar_cell_0.5_μm_thick_by_direct_absorption_percent": 0.0}, "structure": {"cell": {"a": 7.29, "b": 7.783, "c": 10.502, "alpha": 81.98, "beta": 75.67, "gamma": 70.52}, "sites": [["Zn", "2i", 0.2379, 0.2355, 0.2438], ["C", "2i", 0.0607, 0.9558, 0.6654], ["C", "2i", 0.2192, 0.5644, 0.0682], ["C", "2i", 0.2354, 0.1209, 0.9124], ["C", "2i", 0.2385, 0.4164, 0.6004], ["C", "2i", 0.2809, 0.3775, 0.4584], ["C", "2i", 0.4383, 1.0076, 0.8465], ["O", "2i", -0.0016, 0.1619, 0.2544], ["O", "2i", 0.1239, 0.4594, 0.136], ["O", "2i", 0.2029, 0.2627, 0.4318], ["O", "2i", 0.3906, 0.4466, 0.3723], ["O", "2i", 0.4483, 0.925, 0.2394], ["O", "2i", 0.5066, 0.1648, 0.1209], ["N", "2i", 0.0639, 0.8847, 0.3685], ["N", "2i", 0.1992, 0.6191, 0.9447], ["N", "2i", 0.2576, 0.923, 0.616], ["N", "2i", 0.3372, 0.6228, 0.1184], ["H", "2i", 0.0099, 0.7985, 0.4375], ["H", "2i", 0.0913, 0.5953, 0.9112], ["H", "2i", 0.1026, 0.39, 0.6567], ["H", "2i", 0.129, 0.119, 0.8555], ["H", "2i", 0.211, 0.8578, 0.3286], ["H", "2i", 0.1897, 0.0655, 1.012], ["H", "2i", 0.2297, 0.2622, 0.9133], ["H", "2i", 0.2677, 0.7087, 0.8935], ["H", "2i", 0.2299, 0.5565, 0.6094], ["H", "2i", 0.3013, 1.0078, 0.5415], ["H", "2i", 0.3499, 0.7951, 0.6293], ["H", "2i", 0.3679, 0.5672, 0.2071], ["H", "2i", 0.3632, 0.3279, 0.6431], ["H", "2i", 0.4144, 0.7021, 0.0607]], "relaxed_in": "r²SCAN+rVV10", "starting_structure": "a measured one from the Crystallography Open Database"}, "ground_state": {"method": "r²SCAN+rVV10", "program": "dft", "energy_above_hull_meV_per_atom": 66, "magnetic_order": "none"}, "notes_on_the_results": {"notes": ["Every transition is moved up by 1.17 eV, which makes the least direct gap 6.59 eV, as in HSE06. That is also its band gap, to within 0.02 eV.", "The transition across r²SCAN+rVV10's least direct gap, at Γ, is forbidden or nearly so: its Kane energy 2|p|²/m is under 0.01 eV. The first transition at that point whose mean Kane energy is 1 eV or more lies 1.04 eV higher.", "Some polarisation reaches 1 per μm at 6.64 eV, and at 6.80 eV all of them do, a spread of 0.15 eV. The first polarisation lies at 42° from b and the last at 43° from a, 81° apart.", "Up to 14 eV, the mean ε₂, smoothed by 0.1 eV, has peaks of 3.7 at 8.1 eV and 2.2 at 9.9 eV.", "The remaining notes are on the crystal's structure and ground state.", "Its volume ends 8% smaller than in the measured structure from which it began. The calculation leaves out thermal and zero-point expansion."]}, "run_times": {"this_property": ["HSE06 single point with band energies (62 atoms, 12 k-points, bands at 8 k-points): 43 s on 16 vCPUs (Intel Xeon).", "r²SCAN+rVV10 single point with independent-particle optics (62 atoms, 32 k-points, 16-point k-mesh for the optics, 245 bands, k·p interpolation between the k-points): 68 s on 16 vCPUs (Intel Xeon).", "r²SCAN+rVV10 single point with independent-particle optics (62 atoms, 32 k-points, 1 k-point for the optics, 96 empty bands): 49 s on 16 vCPUs (Intel Xeon).", "Together these used 43 vCPU-minutes."]}}